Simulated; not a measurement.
{"material": "amorphous In₅₃Sn₃₄Ga₁₃ oxide", "nominal_atomic_percent": {"Ga": 4.87, "In": 19.85, "O": 62.55, "Sn": 12.73}, "how_its_cells_were_made": "The learned potential PET-MAD-S 1.6 cooled 6 melts of about 98 atoms (starting temperature 3600 to 4200 K) at 80 to 240 K/ps, with its pressure corrected to DFT's, to 45% of their starting temperature, and then to 300 K in a few ps. VASP, in r²SCAN+rVV10 without spin, then relaxed each glass's atoms and volume at 0 K. Springs kept the hot anions from pairing. So fast a quench leaves more disorder than a real glass has, and the composition may really crystallise or unmix.", "cell": "Number 5 of 6. One cell's values scatter about the glass's.", "atoms_in_the_cell": {"Ga": 5, "In": 21, "O": 65, "Sn": 13}, "structure": {"method": "A learned potential's quench, last relaxed in r²SCAN+rVV10 by our DFT code.", "cubic_cell_side_angstrom": 11.015, "positions_angstrom": {"Ga": [[5.51, 1.43, 0.33], [9.43, 10.26, 8.12], [9.98, 2.84, 4.11], [5.86, 10.11, 8.71], [8.33, 1.34, 1.68]], "In": [[2.17, 2.54, 0.42], [2.47, 3.46, 6.87], [10.8, 7.75, 9.07], [0.01, 0.12, 0.32], [10.15, 1.84, 6.8], [0.76, 8.08, 1.47], [1.85, 0.14, 8.53], [4.21, 2.15, 3.4], [10.94, 8.34, 5.57], [7.58, 4.57, 6.46], [3.29, 10.44, 0.75], [7.88, 5.4, 10.26], [6.06, 9.64, 2.56], [4.37, 5.01, 1.56], [4.97, 5.17, 8.7], [1.82, 4.86, 3.88], [3.9, 0.24, 5.96], [4.95, 5.19, 4.81], [10.63, 5.03, 1.57], [7.75, 7.6, 8.03], [10.77, 3.58, 9.62]], "O": [[4.94, 0.33, 1.8], [9.4, 4.29, 0.09], [7.64, 9.51, 9.15], [10.18, 0.74, 2.67], [0.96, 7.83, 7.35], [1.98, 8.04, 4.95], [0.25, 3.74, 3.05], [3.1, 4.18, 8.85], [7.45, 10.0, 5.26], [8.68, 2.87, 2.77], [1.53, 5.22, 5.96], [4.72, 9.46, 10.1], [2.15, 9.3, 2.39], [5.59, 0.2, 7.25], [0.42, 2.03, 4.97], [6.64, 7.83, 3.62], [3.03, 9.79, 7.21], [3.4, 3.68, 4.91], [6.91, 2.64, 6.9], [9.18, 2.78, 8.63], [9.49, 3.77, 5.74], [8.89, 0.43, 0.17], [6.31, 6.7, 9.49], [10.24, 9.72, 9.71], [4.38, 7.21, 5.5], [1.78, 10.23, 10.38], [8.82, 5.76, 2.46], [0.45, 3.35, 7.57], [1.63, 0.84, 1.67], [5.44, 3.87, 3.05], [5.54, 4.98, 6.76], [7.46, 7.05, 5.99], [2.82, 1.49, 7.28], [3.79, 1.49, 10.74], [10.17, 9.3, 1.28], [6.32, 0.79, 9.81], [1.22, 7.36, 10.59], [4.46, 8.39, 1.68], [11.01, 0.13, 7.58], [10.11, 6.39, 5.31], [1.26, 4.45, 0.03], [4.68, 9.53, 4.33], [0.92, 6.34, 2.51], [8.76, 5.56, 7.91], [2.88, 0.72, 4.18], [0.02, 10.29, 4.75], [3.62, 6.09, 3.24], [6.86, 2.44, 1.09], [0.31, 5.63, 8.74], [3.07, 3.45, 2.06], [9.5, 8.6, 7.3], [8.83, 1.25, 5.02], [3.41, 6.77, 8.39], [3.96, 6.12, 10.87], [7.19, 5.06, 4.38], [6.43, 5.44, 1.01], [7.68, 10.91, 2.66], [5.85, 8.58, 7.49], [8.31, 0.6, 7.6], [5.45, 1.26, 4.78], [6.55, 3.91, 9.45], [0.7, 1.77, 10.15], [6.95, 8.67, 0.82], [9.47, 8.47, 3.9], [8.97, 7.31, 10.14]], "Sn": [[6.07, 8.46, 5.51], [3.39, 8.13, 3.53], [1.01, 0.63, 3.62], [7.32, 4.27, 2.4], [2.88, 7.85, 6.81], [9.13, 10.46, 3.98], [7.02, 0.87, 5.94], [8.62, 9.28, 10.94], [8.39, 6.81, 4.15], [2.16, 5.8, 9.73], [7.35, 2.15, 8.8], [10.68, 5.16, 6.8], [5.34, 7.75, 10.95]]}}, "density": {"method": "The volume that VASP's r²SCAN+rVV10 gave after the learned potential's quench.", "known_error": "It was 4% from the measured density (root mean square) in 45 oxide glasses and dense films.", "g_per_cm3": 6.64}, "thermal_conductivity": {"method": "Calculated by the harmonic theory of Allen and Feldman, in r²SCAN+rVV10 without spin, by our plane-wave PAW DFT code. That relaxed the cell's atoms again at its volume, to 0.003 eV/Å, and found its force constants by perturbation theory, at 500 eV and Γ. They were interpolated to 4×4×4 wavevectors, with the long-ranged forces of the Born charges. A mode's diffusivity sums its couplings to the others by the heat flux, and we gave that sum's delta function a Gaussian's standard deviation of 1 meV, which is four spacings of the lower half of the modes. The modes have Bose–Einstein statistics, and the structure is frozen at every temperature. Anharmonicity, the long free paths of sound waves, any electrons' heat and a film's interfaces are left out.", "known_error": "It usually reads low, and it failed its check on films. For about 55 bulk oxide glasses at room temperature, it gave a median 0.8 of the measured value, and 0.65 to 1.1 for eight in ten. About a quarter of those were measured as diffusivities, which we multiplied by our own heat capacities. For 19 oxide and nitride films the median was 0.8 too, but that range was 0.5 to 1.6, and it predicted the changes between one laboratory's films no better than assuming none. In–Zn and In–Ga–Zn oxides read 0.45 to 0.75, and no oxide of Hf or Zr could be checked. Other temperatures are nearly unchecked, and the cold values can be much lower still, as Si₃N₄'s was at 100 K.", "at_300_k_w_per_m_k": 0.799, "along_x_y_and_z_at_300_k_w_per_m_k": [0.862, 0.756, 0.779], "by_temperature_w_per_m_k": {"100 K": 0.434, "150 K": 0.578, "200 K": 0.68, "250 K": 0.75, "300 K": 0.799, "400 K": 0.859, "500 K": 0.891, "600 K": 0.911}}, "dielectric_response": {"method": "Perturbation theory in r²SCAN+rVV10 by our DFT code, on a shifted 2×2×2 mesh, with the ions' part from the harmonic modes at Γ. One soft mode can dominate that part in a cell.", "known_error": "These weren't themselves checked against measurements. In 356 oxide cells both constants were a median 2% above those of a method in VASP, whose static constant erred by about 25% against measured oxides. That one was 1.6 to 1.8 times too high for five of nine films with much La or Zr, and only 0.4 to 0.6 of the four highest measured constants, those of Nb₂O₅, SrTa₂O₆, LaLuO₃ and a bismuth borate.", "electronic_dielectric_constant": 4.32, "static_dielectric_constant": 15.4, "mean_born_charges_e": {"Ga": 3.05, "In": 3.3, "O": -2.11, "Sn": 4.05}}, "notes_on_the_results": {"remarks": ["1 of the 6 melts showed Bragg peaks at first, and ended amorphous only when cooled again, faster."]}, "run_times": ["r²SCAN+rVV10 relaxation, perturbation theory with a field and Allen–Feldman sums in our DFT code (104 atoms): 676 s on 16 vCPUs (AMD EPYC)."]}